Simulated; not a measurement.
{"formula": "CsIrTaO6", "space_group": "Imma", "property": "band gap", "method": {"name": "HSE06, without phonons or spin–orbit coupling", "program": "dft", "known_error": "In our one test on a magnet of a 4d or 5d metal HSE06's gap was about 2 eV wider than the measured one, and in 44 magnetic insulators of 3d metals it missed by 0.7 eV on average."}, "notes": ["Whether the gap is direct is judged in the zone of the magnetic cell, which is twice as large as the crystal's primitive cell and folds its bands.", "HSE06 with spin–orbit coupling isn't set up here for magnets.", "Spin–orbit coupling, which is left out, may change this gap.", "The remaining notes are on the crystal's structure and ground state.", "The ground state's band edges weren't searched for again with spin–orbit coupling, so its gap with that may be too wide. The ground state's two gaps alone don't show whether spin–orbit coupling has inverted the bands.", "The magnetic orders were compared without spin–orbit coupling, which is strong on Ir, and can change which is lowest.", "r²SCAN can choose the wrong magnetic order, or give one to a crystal that really has none."], "caution": "Some of these results are doubtful; see the notes after them.", "structure": {"cell": {"a": 7.219, "b": 7.378, "c": 10.382}, "sites": [["Cs", "4e", 0, 0.25, 0.6264], ["Ir", "4c", 0.25, 0.25, 0.25], ["Ta", "4a", 0, 0, 0], ["O", "4e", 0, 0.25, 0.3133], ["O", "4e", 0, 0.25, 0.9362], ["O", "16j", 0.1923, 0.067, 0.1268]], "relaxed_in": "r²SCAN", "starting_structure": "a calculated one from the Alexandria database"}, "values": {"band_gap_eV": 1.41, "gap_type": "indirect, but nearly direct", "least_direct_gap_eV": 1.42, "band_gap_with_spin_orbit_eV": null}, "ground_state": {"method": "r²SCAN", "program": "dft", "energy_above_hull_meV_per_atom": 12, "band_gap_eV": 0.38, "band_gap_with_spin_orbit_eV": 0.34, "magnetic_order": "antiferromagnetic"}, "notes_on_the_results": {"notes": ["HSE06 can hold up moments and open a false gap in a compound of a 4d or 5d metal that is really a metal, as many ruthenates and molybdates are.", "The remaining notes are on the crystal's structure and ground state.", "In its magnetic order, a distortion shifts atoms by up to 0.05 Å, which is averaged out in the structure that is given."]}, "run_times": {"this_property": ["HSE06 single point with band energies (36 atoms, 15 k-points, bands at 7 k-points, spin-polarised): 2.9 min on 32 vCPUs (Intel Xeon)."]}}